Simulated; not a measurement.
{"formula": "WMo6Cr", "space_group": "P4/mmm", "property": "relaxed structure and formation energy", "method": {"name": "r²SCAN", "program": "dft", "known_error": "On magnetic metals in our tests, it missed measured formation enthalpies by 0.08 eV per atom and volumes by 2% on average. Its competing phases and elements may have used any of our builds. Put on one zero, their energies agreed within 0.13 meV per atom in nine of ten, but about one magnetic run in fifty ended in another state."}, "notes": ["A learned potential took the relaxation's first steps, and DFT finished it. No distortion of lower symmetry was looked for, except any that an order of spins or orbitals brings, so the crystal may be unstable against one.", "The values with spin–orbit coupling rest on a further run, with no atom moved and the spins started along c. All the others leave it out.", "The hull is built from a list of measured and predicted phases of these elements, in the same method. Most of those were relaxed by a learned potential and then loosely by DFT, which in a few left the potential's cell as it was.", "In our tests the cohesive energies of 22 transition metals missed by 0.4 eV per atom on average, and a compound carries its elements' errors in proportion.", "The states at the Fermi level are averaged over about 0.1 eV.", "A label such as Mo1 counts that element's sites, in the structure's order.", "The formation energy is relative to bcc W, bcc Mo and antiferromagnetic bcc Cr.", "Our list of phases has no other structure of this formula, so none was compared.", "r²SCAN puts the magnetic metals Cr, Fe and Co too low in energy beside many of their compounds, so one that has been made can seem unstable, most of all where that element is among its competing phases. In our tests, the formation energies of CoSb, Co₂P, Zr₂Co, HfCo₂, FeGe, FeSi and Cr₃Si lay about 0.1 to 0.2 eV per atom above measured ones, but those of Pt's alloys with Cr or Fe (CrPt₃, FePt, FePt₃ and Fe₃Pt) lay about as far below.", "r²SCAN can give a metal moments that are too large, or that the real one lacks, and can choose the wrong order."], "values": {"formation_energy_eV_per_atom": 0.068, "energy_above_hull_meV_per_atom": 70, "cohesive_energy_eV_per_atom": 5.59, "band_gap_eV": 0.0, "states_at_fermi_level_per_eV_per_atom": 0.51, "unenhanced_sommerfeld_coefficient_mJ_per_K2_per_mol_of_atoms": 1.19, "density_g_per_cm3": 11.04, "volume_Å3_per_atom": 15.25, "magnetic_order": "ferromagnetic", "kind_of_order_is_decided_in_this_method": true, "net_moment_μB_per_formula_unit": 0.39, "formation_energy_with_spin_orbit_eV_per_atom": 0.071, "band_gap_with_spin_orbit_eV": 0.0, "states_at_fermi_level_with_spin_orbit_per_eV_per_atom": 0.49, "dimensions_of_bonding": 3, "is_polar": false, "nearest_neighbours_Å": {"Mo–Cr": 2.7, "Mo–Mo": 2.7, "W–Mo": 2.72}, "neighbours": {"W": "14 Mo (8 at 2.72, 2 at 3.12 and 4 at 3.13 Å)", "Mo1": "8 Mo at 2.70 Å, 2 W at 3.12 Å and 4 Cr at 3.13 Å", "Mo2": "8 Mo at 2.72 Å, 2 Cr at 3.12 Å and 4 W at 3.13 Å", "Mo3": "10 Mo (4 at 2.70 to 2.72 and 6 at 3.09 to 3.16 Å), 2 Cr at 2.70 Å and 2 W at 2.72 Å", "Cr": "14 Mo (8 at 2.70, 2 at 3.12 and 4 at 3.13 Å)"}, "lowest_mixture_of_other_formulas": [{"formula": "Mo", "share_of_atoms": 0.625}, {"formula": "WMo", "space_group": "Pm-3m", "share_of_atoms": 0.25, "formation_energy_eV_per_atom": -0.008, "structure_is_from": "OQMD"}, {"formula": "Cr", "share_of_atoms": 0.125}], "energy_above_that_mixture_meV_per_atom": 70}, "structure": {"cell": {"a": 4.421, "c": 6.245}, "sites": [["W", "1a", 0, 0, 0], ["Mo", "1b", 0, 0, 0.5], ["Mo", "1c", 0.5, 0.5, 0], ["Mo", "4i", 0, 0.5, 0.2528], ["Cr", "1d", 0.5, 0.5, 0.5]], "relaxed_in": "r²SCAN", "before_relaxation": {"source": "a calculated one from the Open Quantum Materials Database", "space_group": "P4/mmm", "cell": {"a": 4.431, "c": 6.265}, "sites": [["W", "1a", 0, 0, 0], ["Mo", "1b", 0, 0, 0.5], ["Mo", "1c", 0.5, 0.5, 0], ["Mo", "4i", 0, 0.5, 0.2535], ["Cr", "1d", 0.5, 0.5, 0.5]]}}, "run_times": {"relaxation_and_ground_state": ["The learned potential PET-OMat, first guess at the structure, which DFT may not use (8 atoms): 7 s on 4 vCPUs (AMD EPYC).", "r²SCAN single point, 9 runs: from 8 s (8 atoms, 72 k-points, spin-polarised) to 37 s (16 atoms, 128 k-points, spin-polarised, light settings) on 4 vCPUs (AMD EPYC), summing to 3.5 min.", "r²SCAN single point, 3 runs (spin-polarised, light settings): from 14 s (16 atoms, 128 k-points) to 18 s (32 atoms, 64 k-points) on 16 vCPUs (AMD EPYC), summing to 49 s.", "r²SCAN relaxation, 5 runs: from 10 s (8 atoms, 720 k-points, 5 steps) to 35 s (16 atoms, 147 k-points, spin-polarised, 6 steps) on 16 vCPUs (AMD EPYC), summing to 91 s.", "r²SCAN relaxation (8 atoms, 294 k-points, 5 steps): 16 s on 4 vCPUs (AMD EPYC).", "r²SCAN single point, 5 runs (spin-polarised, light settings): from 34 s (8 atoms, 256 k-points) to 2.5 min (16 atoms, 128 k-points) on 4 vCPUs (AMD EPYC), summing to 6.6 min.", "r²SCAN single point (16 atoms, 128 k-points, spin-polarised, light settings): 30 s on 16 vCPUs (AMD EPYC).", "r²SCAN relaxation, 5 runs (spin-polarised): from 79 s (16 atoms, 147 k-points, 6 steps) to 4.7 min (32 atoms, 72 k-points, 6 steps) on 16 vCPUs (AMD EPYC), summing to 14 min.", "r²SCAN single point with band energies (8 atoms, 720 k-points, bands at 186 k-points, spin-polarised): 14 s on 16 vCPUs (AMD EPYC).", "r²SCAN single point with density of states (8 atoms, 245 k-points, 1,960-point k-mesh for the density of states, spin-polarised): 10 s on 16 vCPUs (AMD EPYC).", "r²SCAN+SOC single point with density of states (8 atoms, 245 k-points, 1,960-point k-mesh for the density of states): 29 s on 16 vCPUs (AMD EPYC).", "Together these used 5.4 vCPU-hours."]}}